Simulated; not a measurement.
{"formula": "BaCuTe2", "space_group": "I-4m2", "property": "relaxed structure and formation energy", "method": {"name": "r²SCAN+rVV10", "program": "dft"}, "notes": ["A learned potential took the relaxation's first steps, and DFT finished it. No distortion of lower symmetry was looked for, except any that an order of spins or orbitals brings, so the crystal may be unstable against one.", "The values with spin–orbit coupling rest on a further run, with no atom moved. All the others leave it out.", "The hull is built from a list of measured and predicted phases of these elements, in the same method. Most of those were relaxed by a learned potential and then loosely by DFT, which in a few left the potential's cell as it was.", "In our tests the cohesive energies of 22 transition metals missed by 0.4 eV per atom on average, and a compound carries its elements' errors in proportion.", "The states at the Fermi level are averaged over about 0.1 eV.", "The formation energy is relative to bcc Ba, fcc Cu and trigonal Te."], "structure": {"cell": {"a": 4.47, "c": 11.956}, "sites": [["Ba", "2a", 0, 0, 0], ["Cu", "2c", 0, 0.5, 0.25], ["Te", "4e", 0, 0, 0.3567]], "relaxed_in": "r²SCAN+rVV10", "before_relaxation": {"source": "a calculated one from the Alexandria database", "space_group": "I-4m2", "cell": {"a": 4.541, "c": 12.023}, "sites": [["Ba", "2a", 0, 0, 0], ["Cu", "2c", 0, 0.5, 0.25], ["Te", "4e", 0, 0, 0.3577]]}}, "values": {"formation_energy_eV_per_atom": -1.009, "energy_above_hull_meV_per_atom": 85, "cohesive_energy_eV_per_atom": 3.85, "band_gap_eV": 0.0, "states_at_fermi_level_per_eV_per_atom": 0.59, "unenhanced_sommerfeld_coefficient_mJ_per_K2_per_mol_of_atoms": 1.38, "density_g_per_cm3": 6.34, "volume_Å3_per_atom": 29.86, "magnetic_order": "none", "formation_energy_with_spin_orbit_eV_per_atom": -1.01, "band_gap_with_spin_orbit_eV": 0.0, "states_at_fermi_level_with_spin_orbit_per_eV_per_atom": 0.5, "dimensions_of_bonding": 3, "is_polar": false, "nearest_neighbours_Å": {"Cu–Te": 2.57, "Ba–Te": 3.6}, "neighbours": {"Ba": "8 Te at 3.60 Å [distorted BaTe₈ cube; 2 more Te at 4.26 Å]", "Cu": "4 Te at 2.57 Å [CuTe₄ tetrahedron, angles 104 to 121°]", "Te": "2 Cu at 2.57 Å (121° apart) and 4 Ba at 3.60 Å"}, "shortest_distances_of_other_pairs_Å": {"Ba–Cu": 3.73}, "lowest_mixture_of_other_formulas": [{"formula": "Cu5Te4", "space_group": "Pmm2", "share_of_atoms": 0.45, "formation_energy_eV_per_atom": -0.076, "structure_is_from": "our own calculations"}, {"formula": "BaTe", "space_group": "Fm-3m", "share_of_atoms": 0.4, "formation_energy_eV_per_atom": -2.114, "structure_is_from": "the Materials Project"}, {"formula": "BaTe2", "space_group": "I4/mcm", "share_of_atoms": 0.15, "formation_energy_eV_per_atom": -1.433, "structure_is_from": "the Materials Project"}], "energy_above_that_mixture_meV_per_atom": 85}, "notes_on_the_results": {"notes": ["Through its 8 Te, Ba shares faces with 4 Ba, edges with 4 Ba and 4 Cu, and corners with 8 Cu. Through its 4 Te, Cu shares edges with 4 Ba, and corners with 8 Ba and 4 Cu (Cu–Te–Cu 121°).", "Another structure of this formula, one built by analogy with a form of BaCuS₂, in space group P4/nmm, lies 73 meV per atom below the crystal. That structure has a formation energy of −1.082 eV per atom and 30.4 Å³ per atom, and is listed with 8 atoms in its primitive cell. On its own mesh of k-points, that structure's gap is zero in r²SCAN+rVV10.", "No lower state came from starting with parallel or opposed spins."], "on_the_method": {"known_error": "On compounds with a large volume per atom in our tests, it missed measured formation enthalpies by 0.06 eV per atom and volumes by 1.7% on average. Its competing phases and elements may have used any of our builds. Put on one zero, their energies agreed within 0.13 meV per atom in nine of ten, but about one magnetic run in fifty ended in another state."}}, "run_times": {"relaxation_and_ground_state": ["The learned potential PET-MAD, first guess at the structure, which DFT may not use (4 atoms): 16 s on 4 vCPUs (AMD EPYC).", "r²SCAN+rVV10 single point, 8 runs: from 10 s (4 atoms, 256 k-points, light settings) to 32 s (8 atoms, 128 k-points, spin-polarised, light settings) on 4 vCPUs (Intel Xeon), summing to 2.5 min.", "r²SCAN+rVV10 single point (8 atoms, 144 k-points, spin-polarised, light settings): 12 s on 16 vCPUs (Intel Xeon).", "r²SCAN+rVV10 relaxation (4 atoms, 288 k-points, 5 steps): 29 s on 4 vCPUs (Intel Xeon).", "r²SCAN+rVV10 relaxation (4 atoms, 1,944 k-points, 5 steps): 22 s on 16 vCPUs (Intel Xeon).", "r²SCAN+rVV10 single point with band energies (4 atoms, 400 k-points, bands at 172 k-points): 45 s on 4 vCPUs (Intel Xeon).", "r²SCAN+rVV10 single point with density of states (4 atoms, 1,125 k-points): 40 s on 4 vCPUs (Intel Xeon).", "r²SCAN+rVV10+SOC single point with density of states (4 atoms, 1,125 k-points): 25 s on 16 vCPUs (Intel Xeon).", "Together these used 34 vCPU-minutes."]}}